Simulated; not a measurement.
{"formula": "Ba3In2P4", "space_group": "Pnnm", "property": "phonon spectrum", "method": {"name": "harmonic phonons by finite displacements in r²SCAN+rVV10", "program": "The DFT code for the forces and phonopy 4.13 for the interpolation, with our own scripts for the force constants and sums", "known_error": "In our tests of r²SCAN on insulators without moments, the highest optical frequency at Γ, without any longitudinal shift, was typically 1.3% from the measured one (91 crystals) and the entropy at 298 K 1.2% (62), with nine in ten within about 6 and 4%, but one soft polar mode was 30% too low."}, "notes": ["The force constants are from frozen waves at 8 distinct wavevectors, on a superlattice that is at least 8 Å across.", "The LO–TO splitting is from Born charges and ε∞ found by perturbation theory with r²SCAN.", "The optical frequencies at Γ are without the shift of the longitudinal modes.", "On a superlattice under 10 Å across the displacements may be off by 5% or more, since it has few of the long waves on which they rest.", "The sums over the modes are given whether or not the crystal survives to each temperature, and leave out anharmonicity and thermal expansion.", "An instability between the calculated wavevectors could be missed, as could a weak one to a uniform strain.", "The Debye temperature is that of a Debye spectrum with the same mean frequency, and can lie far from the usual one, which rests on the sound waves.", "The dispersion's lines are in the reciprocal axes of the conventional cell, and run from Γ up to the wave that doubles the primitive cell. A point with * is interpolated, which is least sure for the lowest branches, and can make a real mode imaginary. At ζ = 0 the longitudinal modes have their shift for that direction. On a superlattice under 10 Å across, a low mode with * can be off by half or more, as one was in our test of HfVGe.", "Wavevectors q are in the reciprocal axes of the conventional cell."], "caution": "The crystal's structure or ground state is in some doubt; see the notes after the results.", "values": {"has_imaginary_modes": false, "highest_frequency_cm-1": 317, "optical_frequencies_at_gamma_cm-1": [36, 46, 50, 52, 56, 64, 77, 77, 78, 78, 79, 79, 80, 81, 86, 86, 90, 93, 95, 97, 108, 109, 117, 124, 127, 132, 134, 175, 175, 176, 176, 186, 186, 186, 188, 234, 234, 234, 235, 236, 244, 245, 264, 265, 267, 288, 292, 295, 295, 299, 314], "highest_longitudinal_frequency_at_gamma_cm-1": 317, "frequencies_at_zone_boundary_cm-1": {"q = (0, 1/2, 0)": [22, 22, 29, 29, 41, 41, 58, 58, 64, 64, 74, 74, 80, 80, 82, 82, 82, 82, 88, 88, 92, 92, 108, 108, 118, 118, 120, 120, 137, 137, 175, 175, 176, 176, 187, 187, 188, 188, 234, 234, 236, 236, 244, 244, 262, 262, 268, 268, 295, 295, 296, 296, 315, 315], "q = (1/2, 0, 0)": [25, 25, 46, 46, 50, 50, 58, 58, 60, 60, 68, 68, 79, 79, 83, 83, 86, 86, 88, 88, 92, 92, 108, 108, 116, 116, 118, 118, 135, 135, 171, 171, 180, 180, 186, 186, 201, 201, 233, 233, 236, 236, 241, 241, 254, 254, 282, 282, 284, 284, 298, 298, 308, 308], "q = (1/2, 1/2, 0)": [26, 26, 45, 45, 54, 54, 56, 56, 67, 67, 68, 68, 73, 73, 84, 84, 86, 86, 89, 89, 90, 90, 103, 103, 116, 116, 124, 124, 135, 135, 171, 171, 180, 180, 186, 186, 201, 201, 233, 233, 236, 236, 242, 242, 255, 255, 282, 282, 283, 283, 300, 300, 307, 307], "q = (1/2, 0, 1/2)": [46, 46, 55, 55, 61, 61, 71, 71, 75, 75, 83, 83, 84, 84, 84, 84, 95, 95, 106, 106, 115, 115, 118, 118, 125, 125, 129, 129, 135, 135, 183, 183, 185, 185, 205, 205, 219, 219, 233, 233, 237, 237, 254, 254, 265, 265, 266, 266, 279, 279, 281, 281, 287, 287], "q = (1/2, 1/2, 1/2)": [47, 47, 54, 54, 61, 61, 72, 72, 77, 77, 79, 79, 84, 84, 85, 85, 100, 100, 102, 102, 116, 116, 118, 118, 123, 123, 132, 132, 134, 134, 183, 183, 185, 185, 205, 205, 218, 218, 233, 233, 237, 237, 254, 254, 265, 265, 266, 266, 279, 279, 281, 281, 287, 287], "q = (0, 0, 1/2)": [61, 61, 66, 66, 69, 69, 74, 74, 76, 76, 82, 82, 88, 88, 90, 90, 97, 97, 103, 103, 112, 112, 115, 115, 118, 118, 128, 128, 131, 131, 175, 175, 186, 186, 208, 208, 209, 209, 229, 229, 240, 240, 256, 256, 266, 266, 269, 269, 275, 275, 282, 282, 286, 286], "q = (0, 1/2, 1/2)": [61, 61, 65, 65, 69, 69, 72, 72, 79, 79, 82, 82, 88, 88, 90, 90, 96, 96, 102, 102, 111, 111, 115, 115, 122, 122, 125, 125, 131, 131, 175, 175, 186, 186, 208, 208, 209, 209, 229, 229, 240, 240, 256, 256, 266, 266, 269, 269, 275, 275, 282, 282, 286, 286]}, "dispersion_cm-1": {"(ζ, 0, 0)": {"ζ = 0": [0, 0, 0, 36, 46, 50, 52, 57, 64, 77, 77, 77, 78, 79, 80, 80, 81, 86, 87, 90, 93, 95, 97, 108, 109, 117, 124, 127, 134, 142, 175, 175, 176, 176, 186, 186, 188, 204, 234, 234, 234, 235, 236, 245, 253, 264, 265, 288, 292, 294, 295, 295, 299, 317], "ζ = 1/4*": [24, 25, 28, 35, 45, 53, 57, 61, 61, 62, 70, 75, 77, 81, 83, 83, 83, 85, 86, 88, 92, 98, 98, 109, 113, 116, 120, 130, 134, 136, 172, 172, 179, 179, 184, 187, 195, 203, 233, 234, 235, 236, 237, 243, 254, 258, 274, 284, 288, 290, 297, 297, 302, 314], "ζ = 1/2": [25, 25, 46, 46, 50, 50, 58, 58, 60, 60, 68, 68, 79, 79, 83, 83, 86, 86, 88, 88, 92, 92, 108, 108, 116, 116, 118, 118, 135, 135, 171, 171, 180, 180, 186, 186, 201, 201, 233, 233, 236, 236, 241, 241, 254, 254, 282, 282, 284, 284, 298, 298, 308, 308]}, "(0, ζ, 0)": {"ζ = 0": [0, 0, 0, 36, 46, 50, 52, 56, 64, 77, 77, 77, 78, 79, 79, 80, 81, 86, 86, 90, 93, 95, 97, 108, 109, 118, 124, 127, 132, 140, 175, 175, 176, 176, 186, 187, 188, 189, 234, 234, 235, 236, 244, 245, 259, 265, 267, 268, 292, 295, 295, 299, 314, 315], "ζ = 1/4*": [11, 15, 22, 31, 41, 50, 52, 59, 65, 70, 75, 75, 78, 80, 80, 81, 82, 85, 87, 90, 90, 94, 107, 108, 109, 118, 122, 125, 134, 139, 175, 175, 176, 176, 186, 187, 188, 189, 234, 234, 235, 236, 244, 245, 260, 264, 267, 268, 293, 295, 295, 299, 314, 315], "ζ = 1/2": [22, 22, 29, 29, 41, 41, 58, 58, 64, 64, 74, 74, 80, 80, 82, 82, 82, 82, 88, 88, 92, 92, 108, 108, 118, 118, 120, 120, 137, 137, 175, 175, 176, 176, 187, 187, 188, 188, 234, 234, 236, 236, 244, 244, 262, 262, 268, 268, 295, 295, 296, 296, 315, 315]}, "(0, 0, ζ)": {"ζ = 0": [0, 0, 0, 36, 46, 50, 52, 56, 64, 77, 77, 78, 78, 79, 79, 80, 81, 86, 86, 90, 93, 95, 97, 108, 109, 117, 124, 127, 132, 134, 175, 175, 176, 186, 186, 187, 188, 191, 234, 234, 235, 236, 244, 245, 264, 265, 267, 281, 288, 292, 295, 295, 299, 314], "ζ = 1/4*": [45, 49, 50, 53, 54, 63, 66, 70, 75, 79, 80, 82, 86, 87, 88, 88, 89, 93, 95, 96, 102, 106, 109, 111, 113, 115, 122, 123, 124, 128, 178, 179, 185, 186, 195, 196, 197, 203, 231, 237, 241, 242, 247, 252, 259, 265, 266, 277, 283, 283, 283, 289, 292, 295], "ζ = 1/2": [61, 61, 66, 66, 69, 69, 74, 74, 76, 76, 82, 82, 88, 88, 90, 90, 97, 97, 103, 103, 112, 112, 115, 115, 118, 118, 128, 128, 131, 131, 175, 175, 186, 186, 208, 208, 209, 209, 229, 229, 240, 240, 256, 256, 266, 266, 269, 269, 275, 275, 282, 282, 286, 286]}}, "density_of_states": {"bin_width_cm-1": 20, "percent_of_modes": [0, 2, 7, 13, 15, 10, 8, 0, 4, 7, 4, 6, 7, 7, 9, 1]}, "mean_frequency_cm-1": 155, "mean_frequency_by_element_cm-1": {"Ba": 87, "In": 116, "P": 226}, "debye_temperature_of_the_mean_frequency_K": 298, "widest_gap_cm-1": 29, "branch_groups": [{"branches": 30, "range_cm-1": [0, 142], "kinetic_energy_percent": {"Ba": 58, "In": 35}}, {"branches": 8, "range_cm-1": [171, 219], "kinetic_energy_percent": {"P": 92}}, {"branches": 16, "range_cm-1": [228, 317], "kinetic_energy_percent": {"P": 91}}], "zero_point_energy_meV_per_atom": 28.9, "vibrational_free_energy_meV_per_atom": {"50 K": 28, "100 K": 23, "200 K": 1, "298 K": -33, "600 K": -178, "1000 K": -430}, "vibrational_entropy_J_per_K_mol_atoms": {"50 K": 5.3, "100 K": 14.2, "200 K": 27.9, "298 K": 37.0, "600 K": 53.9, "1000 K": 66.5}, "isochoric_heat_capacity_J_per_K_mol_atoms": {"50 K": 9.1, "100 K": 16.6, "200 K": 22.0, "298 K": 23.5, "600 K": 24.6, "1000 K": 24.8}, "isochoric_specific_heat_at_298_K_J_per_g_K": 0.277, "mean_on_site_force_constant_N_per_m": {"Ba": 71, "In": 114, "P": 100}, "rms_displacement_along_one_axis_at_298_K_Å": {"Ba": 0.11, "In": 0.097, "P": 0.1}, "rms_displacement_along_one_axis_at_0_K_Å": {"Ba": 0.041, "In": 0.04, "P": 0.053}, "rms_displacement_by_axis_at_298_K_Å": {"Ba": {"a": 0.126, "b": 0.107, "c": 0.094}, "In": {"a": 0.102, "b": 0.09, "c": 0.099}, "P": {"a": 0.112, "b": 0.093, "c": 0.095}}}, "structure": {"cell": {"a": 7.395, "b": 16.759, "c": 4.386}, "sites": [["Ba", "2a", 0, 0, 0], ["Ba", "4g", 0.3101, 0.2028, 0], ["In", "4g", 0.1268, 0.4179, 0], ["P", "4g", 0.2221, 0.5664, 0], ["P", "4g", 0.2604, 0.8399, 0]], "relaxed_in": "r²SCAN+rVV10", "starting_structure": "a guess, made by putting other elements into another crystal's structure, and relaxing or resizing it with learned potentials"}, "ground_state": {"method": "r²SCAN+rVV10", "program": "dft", "energy_above_hull_meV_per_atom": 11, "magnetic_order": "none"}, "notes_on_the_results": {"notes": ["The zone's boundary is listed only where a wave doubles the cell. The softest mode there has 53% of its kinetic energy on Ba, 31% on In and 16% on P, and moves the atoms mostly along a.", "The remaining notes are on the crystal's structure and ground state.", "The crystal lies 11 meV per atom above another structure of this formula, one from the Materials Project in space group C2/c.", "At its size, the gap in r²SCAN+rVV10 is typically 20 to 40% too narrow, by our tests, and can be under half the real one."]}, "run_times": {"this_property": ["r²SCAN+rVV10 single point, 79 runs: from 9 s (18 atoms, 128 k-points) to 2.8 min (36 atoms, 64 k-points) on 16 vCPUs, summing to 1.7 h.", "r²SCAN DFPT permittivity and Born charges with their ground state (18 atoms, 80 k-points, further k-points of its own for the field's response): 65 s on 16 vCPUs (AMD EPYC).", "phonopy, phonon spectrum and thermal properties from given force constants (18 atoms): 3 s on 4 vCPUs (AMD EPYC).", "phonopy, phonon density of states from given force constants (18 atoms): 2 s on 4 vCPUs (AMD EPYC).", "phonopy, phonon dispersion from given force constants (18 atoms): 1 s on 4 vCPUs (AMD EPYC).", "Together these used 27 vCPU-hours."]}}